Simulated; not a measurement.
{"formula": "Gd2Zr2O7", "space_group": "Fd-3m", "property": "Bader charges", "method": {"name": "r²SCAN, with Bader's analysis of the density", "program": "our DFT code", "known_error": "In our tests on over 100 crystals, our DFT code's and VASP's mean charges of an element differed by 0.01 e in the median, and by about 0.3 e at most, in perchlorates, where our DFT code's match a calculation with all the electrons."}, "notes": ["A Bader charge is not an oxidation state: in a salt it's usually smaller, and in an alloy it also counts how the atoms share the space.", "Our own script averages the atoms' charges, and gives any maximum of the density on a bond between two like atoms of a non-metal or metalloid to those atoms.", "The remaining notes are on the crystal's structure and ground state.", "The gap in r²SCAN is typically 20 to 30% too narrow, by our tests.", "r²SCAN can choose the wrong magnetic order, or give one to a crystal that really has none."], "caution": "The crystal's structure or ground state is in some doubt; see the notes after the results.", "structure": {"origin_choice": 2, "cell": {"a": 10.572}, "sites": [["Gd", "16c", 0, 0, 0], ["Zr", "16d", 0.5, 0.5, 0.5], ["O", "8a", 0.125, 0.125, 0.125], ["O", "48f", 0.4121, 0.125, 0.125]], "relaxed_in": "r²SCAN", "starting_structure": "a calculated one from the Materials Project"}, "values": {"mean_charges_e": {"Gd": 2.21, "Zr": 2.68, "O": -1.4}, "mean_basin_volumes_Å3": {"Gd": 14.6, "Zr": 10.0, "O": 14.1}}, "ground_state": {"method": "r²SCAN", "program": "our DFT code", "energy_above_hull_meV_per_atom": 19, "magnetic_order": "antiferromagnetic"}, "notes_on_the_results": {"notes": ["The remaining notes are on the crystal's structure and ground state.", "Learned potentials relaxed some other structures of this formula and put them higher, and DFT didn't calculate them, so one may still be lower."]}, "run_times": {"this_property": ["Our DFT code, r²SCAN single point with Bader charges (22 atoms, 5×5×5 k-mesh, spin-polarised): 21 s on 16 vCPUs (AMD EPYC)."]}}